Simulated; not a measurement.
{"formula": "Pd3Bi2S2", "space_group": "C2/m", "property": "relaxed structure and formation energy", "method": {"name": "r²SCAN", "program": "dft", "known_error": "On compounds other than oxides and halides in our tests, it missed measured formation enthalpies by 0.06 eV per atom and volumes by 1.6% on average. Its competing phases and elements may have used one too. Put on one zero, their energies agreed within 0.13 meV per atom in nine of ten, but about one magnetic run in fifty ended in another state."}, "notes": ["A learned potential took the relaxation's first steps, and DFT finished it. No distortion of lower symmetry was looked for, except any that an order of spins or orbitals brings, so the crystal may be unstable against one.", "The values with spin–orbit coupling rest on a further run, with no atom moved. All the others leave it out. In our tests on four compounds of Pb, formation energies lay 0.12 eV per atom below measured enthalpies on average without the coupling, and 0.03 below with it.", "The hull is built from a list of measured and predicted phases of these elements, in the same method. Most of those were relaxed by a learned potential and then loosely by DFT, which in a few left the potential's cell as it was.", "In our tests the cohesive energies of 22 transition metals missed by 0.4 eV per atom on average, and a compound carries its elements' errors in proportion.", "Without spin–orbit coupling, which lowers free atoms of Tl, Pb, Bi and Po, the cohesive energy is too high.", "The states at the Fermi level are averaged over about 0.1 eV.", "A label such as Pd1 counts that element's sites, in the structure's order.", "A real form can lie above another if it is made at high pressure or temperature. DFT can also misrank two forms, as r²SCAN puts rutile above anatase, and hcp Co above bcc."], "structure": {"cell": {"a": 11.916, "b": 8.387, "c": 8.335, "beta": 134.25}, "sites": [["Pd", "4e", 0.25, 0.25, 0], ["Pd", "4g", 0, 0.2227, 0], ["Pd", "4i", 0.4728, 0, 0.6948], ["Bi", "4i", 0.2474, 0, 0.2366], ["Bi", "4i", 0.2802, 0, 0.783], ["S", "8j", 0.0225, 0.2206, 0.3032]], "relaxed_in": "r²SCAN", "before_relaxation": {"source": "a calculated one from the Materials Project", "space_group": "C2/m", "cell": {"a": 11.878, "b": 8.411, "c": 8.309, "beta": 134.27}, "sites": [["Pd", "4e", 0.25, 0.25, 0], ["Pd", "4g", 0, 0.2228, 0], ["Pd", "4i", 0.4703, 0, 0.6913], ["Bi", "4i", 0.2468, 0, 0.234], ["Bi", "4i", 0.2812, 0, 0.7838], ["S", "8j", 0.0223, 0.2228, 0.3022]]}}, "values": {"formation_energy_eV_per_atom": -0.379, "energy_above_hull_meV_per_atom": 11, "cohesive_energy_eV_per_atom": 3.63, "band_gap_eV": 0.0, "states_at_fermi_level_per_eV_per_atom": 0.28, "unenhanced_sommerfeld_coefficient_mJ_per_K2_per_mol_of_atoms": 0.67, "density_g_per_cm3": 8.92, "volume_Å3_per_atom": 21.31, "magnetic_order": "none", "formation_energy_with_spin_orbit_eV_per_atom": -0.357, "band_gap_with_spin_orbit_eV": 0.0, "states_at_fermi_level_with_spin_orbit_per_eV_per_atom": 0.32, "dimensions_of_bonding": 3, "is_polar": false, "nearest_neighbours_Å": {"Pd–S": 2.34, "Pd–Bi": 2.74}, "neighbours": {"Pd1": "2 S at 2.35 Å (180° apart), 4 Bi (2 at 2.89 and 2 at 2.95 Å) and 2 Pd at 2.99 Å", "Pd2": "2 S at 2.35 Å (179° apart), 4 Bi (2 at 2.82 and 2 at 2.99 Å) and 2 Pd at 2.99 Å", "Pd3": "2 S at 2.34 Å (178° apart) and 4 Bi at 2.74 to 3.12 Å", "Bi1": "6 Pd at 2.74 to 2.96 Å", "Bi2": "6 Pd at 2.86 to 3.12 Å and 2 S at 3.42 Å [4 more S at 3.65 to 3.73 Å]", "S": "3 Pd (1 at 2.34 and 2 at 2.35 Å) and 1 Bi at 3.42 Å"}, "shortest_distances_of_other_pairs_Å": {"Bi–Bi": 3.75}, "lowest_mixture_of_other_formulas": [{"formula": "BiPdS", "space_group": "P2_13", "share_of_atoms": 0.429, "formation_energy_eV_per_atom": -0.395, "structure_is_by_analogy": true}, {"formula": "PdBi", "space_group": "P6_3/mmc", "share_of_atoms": 0.286, "formation_energy_eV_per_atom": -0.298, "structure_is_from": "the Materials Project"}, {"formula": "PdS", "space_group": "P4_2/m", "share_of_atoms": 0.286, "formation_energy_eV_per_atom": -0.467, "structure_is_from": "the Materials Project"}], "energy_above_that_mixture_meV_per_atom": 8}, "notes_on_the_results": {"notes": ["The formation energy is relative to fcc Pd (ferromagnetic in r²SCAN, unlike the real metal; the moments lower it by about 10 meV per atom), rhombohedral Bi and orthorhombic S₈.", "The crystal lies 11 meV per atom above another structure of this formula, one from the Materials Project in space group I2_13. That structure has a formation energy of −0.390 eV per atom and 21.1 Å³ per atom, and is listed with 14 atoms in its primitive cell. On its own mesh of k-points, that structure's gap is zero in r²SCAN. The Materials Project or the COD lists a sample in that space group.", "The relaxed crystal is itself among the listed phases, one from the Materials Project, and the Materials Project or the COD lists a sample in its space group.", "No lower state came from starting with parallel spins.", "Its electrons could fill whole bands, but these overlap the next by at least 1.31 eV."]}, "run_times": {"relaxation_and_ground_state": ["r²SCAN single point, 2 runs (14 atoms): 14 s (105 k-points, light settings) and 19 s (32 k-points, spin-polarised) on 4 vCPUs (AMD EPYC).", "r²SCAN single point, 3 runs (14 atoms): from 10 s (105 k-points, spin-polarised, light settings) to 16 s (288 k-points) on 16 vCPUs (AMD EPYC), summing to 37 s.", "r²SCAN relaxation, 2 runs (14 atoms): 16 s (5×5×5 k-mesh, 6 steps) and 30 s (288 k-points, 5 steps) on 16 vCPUs (AMD EPYC).", "r²SCAN single point with band energies (14 atoms, 180 k-points, bands at 239 k-points): 25 s on 16 vCPUs (AMD EPYC).", "r²SCAN single point with density of states (14 atoms, 4×4×4 k-mesh, 8×8×8 k-mesh for the density of states): 16 s on 16 vCPUs (AMD EPYC).", "r²SCAN+SOC single point with density of states (14 atoms, 4×4×4 k-mesh, 8×8×8 k-mesh for the density of states): 46 s on 16 vCPUs (AMD EPYC).", "Together these used 48 vCPU-minutes."]}}